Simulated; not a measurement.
{"formula": "ZrNbMo14", "space_group": "Cmmm", "property": "relaxed structure and formation energy", "method": {"name": "r²SCAN", "program": "dft", "known_error": "On alloys and other crystals with few anions or none in our tests, it missed measured formation enthalpies by 0.05 eV per atom and volumes by 1.5% on average. Its competing phases and elements may have used any of our builds. Put on one zero, their energies agreed within 0.13 meV per atom in nine of ten, but about one magnetic run in fifty ended in another state."}, "notes": ["A learned potential took the relaxation's first steps, and DFT finished it. No distortion of lower symmetry was looked for, except any that an order of spins or orbitals brings, so the crystal may be unstable against one.", "The hull is built from a list of measured and predicted phases of these elements, in the same method. Most of those were relaxed by a learned potential and then loosely by DFT, which in a few left the potential's cell as it was.", "In our tests the cohesive energies of 22 transition metals missed by 0.4 eV per atom on average, and a compound carries its elements' errors in proportion.", "The states at the Fermi level are averaged over about 0.1 eV.", "A label such as Mo1 counts that element's sites, in the structure's order.", "The formation energy is relative to ω-Zr (lower in r²SCAN than its usual form), bcc Nb and bcc Mo.", "Our list of phases has no other structure of this formula, so none was compared."], "structure": {"cell": {"a": 6.349, "b": 8.993, "c": 9.015}, "sites": [["Zr", "2a", 0, 0, 0], ["Nb", "2b", 0.5, 0, 0], ["Mo", "2c", 0.5, 0, 0.5], ["Mo", "2d", 0, 0, 0.5], ["Mo", "4e", 0.25, 0.25, 0], ["Mo", "4f", 0.25, 0.25, 0.5], ["Mo", "8n", 0, 0.2504, 0.2534], ["Mo", "8o", 0.2519, 0, 0.2589]], "relaxed_in": "r²SCAN", "before_relaxation": {"source": "a calculated one from the Alexandria database", "space_group": "Cmmm", "cell": {"a": 6.377, "b": 9.037, "c": 9.032}, "sites": [["Zr", "2a", 0, 0, 0], ["Nb", "2b", 0.5, 0, 0], ["Mo", "2c", 0.5, 0, 0.5], ["Mo", "2d", 0, 0, 0.5], ["Mo", "4e", 0.25, 0.25, 0], ["Mo", "4f", 0.25, 0.25, 0.5], ["Mo", "8n", 0, 0.2504, 0.253], ["Mo", "8o", 0.2517, 0, 0.2581]]}}, "values": {"formation_energy_eV_per_atom": -0.023, "energy_above_hull_meV_per_atom": 26, "cohesive_energy_eV_per_atom": 5.71, "band_gap_eV": 0.0, "states_at_fermi_level_per_eV_per_atom": 0.51, "unenhanced_sommerfeld_coefficient_mJ_per_K2_per_mol_of_atoms": 1.19, "density_g_per_cm3": 9.85, "volume_Å3_per_atom": 16.09, "magnetic_order": "none", "dimensions_of_bonding": 3, "is_polar": false, "nearest_neighbours_Å": {"Mo–Mo": 2.68, "Nb–Mo": 2.75, "Zr–Mo": 2.75}, "neighbours": {"Zr": "12 Mo (4 at 2.75, 4 at 2.83 and 4 at 3.21 Å) and 2 Nb at 3.17 Å", "Nb": "12 Mo (4 at 2.75, 4 at 2.82 and 4 at 3.20 Å) and 2 Zr at 3.17 Å", "Mo1, Mo2 and Mo4": "14 Mo (8 at 2.68 to 2.75 and 6 at 3.13 to 3.17 Å)", "Mo3": "2 Nb at 2.75 Å, 2 Zr at 2.75 Å and 10 Mo (4 at 2.78, 2 at 3.17 and 4 at 3.24 Å)", "Mo5": "12 Mo (8 at 2.73 to 2.78 and 4 at 3.16 to 3.17 Å), 1 Nb at 3.20 Å and 1 Zr at 3.21 Å", "Mo6": "12 Mo (6 at 2.68 to 2.76 and 6 at 3.13 to 3.24 Å), 1 Nb at 2.82 Å and 1 Zr at 2.83 Å"}, "lowest_mixture_of_other_formulas": [{"formula": "NbMo15", "space_group": "Pm-3m", "share_of_atoms": 0.625, "formation_energy_eV_per_atom": -0.026, "structure_is_by_analogy": true}, {"formula": "NbMo7", "space_group": "P4/mmm", "share_of_atoms": 0.188, "formation_energy_eV_per_atom": -0.048, "structure_is_from": "OQMD"}, {"formula": "ZrMo2", "space_group": "Fd-3m", "share_of_atoms": 0.188, "formation_energy_eV_per_atom": -0.13, "structure_is_from": "the Materials Project"}], "energy_above_that_mixture_meV_per_atom": 26}, "notes_on_the_results": {"notes": ["No lower state came from starting with parallel spins."]}, "run_times": {"relaxation_and_ground_state": ["The learned potential PET-MAD, first guess at the structure, which DFT may not use (16 atoms): 13 s on 4 vCPUs (AMD EPYC).", "r²SCAN single point, 2 runs (16 atoms): 18 s (32 k-points, spin-polarised) and 18 s (144 k-points, light settings) on 4 vCPUs (AMD EPYC).", "r²SCAN single point, 3 runs (16 atoms): from 8 s (144 k-points, spin-polarised, light settings) to 15 s (864 k-points) on 16 vCPUs (AMD EPYC), summing to 33 s.", "r²SCAN relaxation (16 atoms, 144 k-points, 6 steps): 10 s on 16 vCPUs (AMD EPYC).", "r²SCAN single point with band energies (16 atoms, 180 k-points, bands at 154 k-points): 13 s on 16 vCPUs (AMD EPYC).", "Together these used 18 vCPU-minutes."]}}